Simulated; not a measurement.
{"formula": "SrAuGe", "space_group": "Pmmm", "property": "Bader charges", "method": {"name": "r²SCAN, with Bader's analysis of the density", "program": "our DFT code", "known_error": "In our tests on over 100 crystals, our DFT code's and VASP's mean charges of an element differed by 0.01 e in the median, and by about 0.3 e at most, in perchlorates, where our DFT code's match a calculation with all the electrons."}, "notes": ["A Bader charge is not an oxidation state: in a salt it's usually smaller, and in an alloy it also counts how the atoms share the space.", "Our own script averages the atoms' charges, and gives any maximum of the density on a bond between two like atoms of a non-metal or metalloid to those atoms.", "Electrons between the atoms, as in an electride, count as an atom's unless the density has a maximum there.", "The values leave out spin–orbit coupling."], "caution": "The crystal's structure or ground state is in some doubt; see the notes after the results.", "structure": {"cell": {"a": 4.374, "b": 4.452, "c": 7.778}, "sites": [["Sr", "1a", 0, 0, 0], ["Sr", "1g", 0, 0.5, 0.5], ["Au", "2s", 0.5, 0, 0.3222], ["Ge", "2t", 0.5, 0.5, 0.1583]], "relaxed_in": "r²SCAN", "starting_structure": "a calculated one from the Alexandria database"}, "values": {"mean_charges_e": {"Sr": 1.45, "Au": -0.96, "Ge": -0.48}, "mean_basin_volumes_Å3": {"Sr": 19.3, "Au": 30.5, "Ge": 25.9}}, "ground_state": {"method": "r²SCAN", "program": "our DFT code", "energy_above_hull_meV_per_atom": 30, "magnetic_order": "none"}, "notes_on_the_results": {"notes": ["The remaining notes are on the crystal's structure and ground state.", "The crystal lies 30 meV per atom above another structure of this formula, one from our own calculations in space group Imm2."]}, "run_times": {"this_property": ["Our DFT code, r²SCAN single point with Bader charges (6 atoms, 630 k-points): 33 s on 4 vCPUs (Intel Xeon)."]}}